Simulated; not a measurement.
{"formula": "Mn6Ni16As7", "space_group": "Fm-3m", "property": "magnetocrystalline anisotropy and orbital moments", "method": {"name": "r²SCAN with spin–orbit coupling, by second variation with a local stand-in for r²SCAN's exchange–correlation kernel in the spins' response", "program": "dft", "known_error": "We haven't tested its orbital moments against measurements."}, "notes": ["Orbital moments are means over a site's atoms, within atomic spheres, in second variation, and positive where parallel to the atom's spin.", "The finest k-mesh has 125 points, with 195 empty bands and a smearing of 0.1 eV.", "An element's sites are numbered as they come in the structure.", "The remaining notes are on the crystal's structure and ground state.", "r²SCAN can give a metal moments that are too large, or that the real one lacks, and can choose the wrong order."], "caution": "The crystal's structure or ground state is in some doubt; see the notes after the results.", "values": {"anisotropy_constant_MJ_per_m3": null, "spin_magnetisation_T": 0.84, "orbital_moments_μB": {"spins along a": {"Mn": 0.007, "Ni1": 0.004, "Ni2": 0.01}}}, "structure": {"cell": {"a": 11.264}, "sites": [["Mn", "24e", 0.3138, 0, 0], ["Ni", "32f", 0.1178, 0.1178, 0.1178], ["Ni", "32f", 0.3343, 0.3343, 0.3343], ["As", "4a", 0, 0, 0], ["As", "24d", 0, 0.25, 0.25]], "relaxed_in": "r²SCAN", "starting_structure": "a measured one from the Crystallography Open Database"}, "ground_state": {"method": "r²SCAN", "program": "dft", "energy_above_hull_meV_per_atom": 4, "magnetic_order": "ferromagnetic", "kind_of_order_is_decided_in_this_method": false}, "notes_on_the_results": {"notes": ["Spin–orbit coupling is added to the collinear state by second variation. In r²SCAN the spin moments within atomic spheres are Mn 3.93, Ni1 0.09, Ni2 0.23 μB.", "The crystal and its order are cubic, so to second order in the coupling no direction is favoured. The fourth-order constant that is left isn't calculated. In a metal it is usually some hundredths of a MJ/m³, but can be much more where an atom has a large orbital moment.", "The remaining notes are on the crystal's structure and ground state.", "The magnetic order is undecided, since the lowest states are too close to rank with confidence."]}, "run_times": {"this_property": ["r²SCAN single point with force-theorem magnetic anisotropy (29 atoms, 5×5×5 k-mesh, spin-polarised): 83 s on 16 vCPUs (AMD EPYC)."]}}